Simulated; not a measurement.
{"formula": "Mg2CdZn2Te5", "space_group": "I-4m2", "property": "point defect", "of": {"defect": "Li on Zn's site"}, "method": {"name": "r²SCAN+rVV10 supercell at one k-point, searched from several starting structures in PBEsol, corrected for its size, and set against HSE06's band edges", "program": "VASP 6.6.1, with our DFT code for the band edges and the permittivity, and pydefect 0.10.1 for the correction", "known_error": "Twenty-four acceptors' levels were 0.26 eV from measured ones on average, and mostly too deep; formation energies were 0.5 eV off for Schottky and Frenkel pairs, nearly all in halides, and a like calculation of neutral oxygen vacancies was 0.8 eV off."}, "notes": ["Charges from +1 to −1 were calculated, in a supercell of 50 atoms whose images lie 9.9 Å apart. There, at one mean-value k-point, away from Γ, VASP relaxed seven defect structures with PBEsol, and then, with r²SCAN+rVV10, the best at each charge that the defect held. A relaxation stops, often at its first step in the second functional, once it is predicted to gain under 4 meV more in the first or 8 meV in the second, and that gain is counted. One that runs out of steps may have up to 50 meV left. The size correction (after Kumagai and Oba) uses a static permittivity of 8.8 to 9.2 by axis.", "Only the nearest neighbours are listed, so longer bonds may be left out.", "The remaining notes are on the crystal's structure and ground state.", "The gap in r²SCAN+rVV10 is typically 20 to 30% too narrow, by our tests.", "With spin–orbit coupling a gap in r²SCAN+rVV10 is usually too narrow, so it needn't be nearer the real one than the gap without."], "values": {"host_band_gap_eV": 2.33, "stable_charges": [0, -1], "transition_levels": [{"charges": "0/-1", "above_valence_band_eV": 0.12, "below_conduction_band_eV": 2.21, "kind": "shallow acceptor"}], "formation_energy_with_fermi_level_at_valence_band_top_eV": {"+1": 1.24, "0": 1.02, "-1": 1.14}, "formation_energy_with_fermi_level_in_mid_gap_eV": -0.03, "growth_for_these_energies": {"favours_the_defect": "most", "chemical_potentials_from_elements_at_0_K_eV": {"Li": -1.72, "Zn": -0.98}, "in_equilibrium_with": ["the phases into which the crystal would decompose, in its place", "solid CdTe from the Materials Project", "solid MgTe from the Materials Project", "solid Li₂Te from the Materials Project", "solid MgTe₂ from the Materials Project"]}}, "structure": {"cell": {"a": 4.446, "c": 31.845}, "sites": [["Mg", "4e", 0, 0, 0.1979], ["Cd", "2a", 0, 0, 0], ["Zn", "4e", 0, 0, 0.4005], ["Te", "2c", 0, 0.5, 0.25], ["Te", "4f", 0, 0.5, 0.0538], ["Te", "4f", 0, 0.5, 0.6456]], "relaxed_in": "r²SCAN+rVV10", "starting_structure": "a calculated one, made by putting other elements into a structure from the Materials Project or the Crystallography Open Database and relaxing it with the learned potential PET-OMat"}, "ground_state": {"method": "r²SCAN+rVV10", "program": "our DFT code", "energy_above_hull_meV_per_atom": 15, "magnetic_order": "none"}, "notes_on_the_results": {"notes": ["Aligned by the mean electrostatic potential, HSE06's valence-band top lies 0.26 eV below r²SCAN+rVV10's, and its conduction-band bottom 0.17 eV above r²SCAN+rVV10's, whose gap is 1.90 eV with the supercell's settings. These values leave out spin–orbit coupling, which narrows the ground state's gap by 0.26 eV. Unless it is said below, a deep level stays put while those edges move, so its depth changes by that edge's shift.", "The level (0/−1) is shallow: no deeper state of its hole was found by a search that began in PBEsol, and a hydrogen-like model with a calculated band mass of 0.7 free-electron masses binds it by roughly 0.12 eV. No positive state was found to be stable in the gap (though the crossing (+1/−1) lies only 0.05 eV inside the valence band).", "At a charge of −1, it has 4 Te at 2.72 Å, where Zn had 4 Te at 2.66 Å.", "At a charge of +1 it or the atoms near it can rearrange, but the best such structure that was found misses being stable by 0.23 eV where it comes nearest: it has 4 Te at 2.62 to 2.78 Å, where Zn had 4 Te at 2.66 Å, and lies 0.7 Å off the site, and 2 Te atoms have moved 0.8 Å off their sites.", "These energies put the crystal 15 meV per atom above its competing phases of other formulas, which is within the functional's error, so it is taken as level with them, which narrows the chemical potentials' range or fixes them.", "With the Fermi level less than 1.19 eV below the conduction-band bottom its energy is below zero, so it would form until it had pushed the Fermi level back."]}, "run_times": {"this_property": ["Our DFT code, r²SCAN single point, 2 runs (10 atoms): 8 s (25 k-points) and 16 s (144 k-points) on 4 vCPUs (AMD EPYC).", "Our DFT code, r²SCAN single point with band energies, 5 runs (10 atoms): from 8 s (25 k-points, bands at 6 k-points) to 22 s (25 k-points, bands at 49 k-points) on 4 vCPUs (AMD EPYC), summing to 61 s.", "Our DFT code, HSE06 single point with band energies (10 atoms, 25 k-points, bands at 1 k-point): 42 s on 16 vCPUs (AMD EPYC).", "Our DFT code, r²SCAN DFPT Γ-point phonons, permittivity and Born charges with their ground state (10 atoms, 49 k-points, 200-point k-mesh for the density and further k-points of its own for the field's response): 72 s on 16 vCPUs (AMD EPYC).", "pydefect, finite-size charge corrections, 12 runs: 2 to 3 s each on 4 vCPUs (AMD EPYC), summing to 31 s.", "Its runs, timed or not, include those on the perfect crystal, and any on an element, but not those behind its hull of competing phases."]}}